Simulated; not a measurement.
{"formula": "ScC", "space_group": "Pnma", "property": "relaxed structure and formation energy", "method": {"name": "r²SCAN", "program": "dft", "known_error": "On alloys and other crystals with few anions or none in our tests, it missed measured formation enthalpies by 0.05 eV per atom and volumes by 1.5% on average. Its competing phases and elements may have used any of our builds. Put on one zero, their energies agreed within 0.13 meV per atom in nine of ten, but about one magnetic run in fifty ended in another state."}, "notes": ["A learned potential took the relaxation's first steps, and DFT finished it. No distortion of lower symmetry was looked for, except any that an order of spins or orbitals brings, so the crystal may be unstable against one.", "The hull is built from a list of measured and predicted phases of these elements, in the same method. Most of those were relaxed by a learned potential and then loosely by DFT, which in a few left the potential's cell as it was.", "In our tests the cohesive energies of 22 transition metals missed by 0.4 eV per atom on average, and a compound carries its elements' errors in proportion.", "The states at the Fermi level are averaged over about 0.1 eV.", "A label such as Sc1 counts that element's sites, in the structure's order.", "The formation energy is relative to hcp Sc (ferromagnetic in r²SCAN, unlike the real metal; the moments lower that metal by about 40 meV per Sc atom) and graphite."], "structure": {"cell": {"a": 6.002, "b": 4.715, "c": 7.026}, "sites": [["Sc", "4c", 0.0654, 0.25, 0.1437], ["Sc", "4c", 0.1074, 0.25, 0.5991], ["C", "8d", 0.2492, 0.0833, 0.8793]], "relaxed_in": "r²SCAN", "before_relaxation": {"source": "a calculated one from the Alexandria database", "space_group": "Pnma", "cell": {"a": 6.011, "b": 4.713, "c": 7.083}, "sites": [["Sc", "4c", 0.0661, 0.25, 0.1453], ["Sc", "4c", 0.109, 0.25, 0.5958], ["C", "8d", 0.2479, 0.0863, 0.8779]]}}, "values": {"formation_energy_eV_per_atom": -0.59, "energy_above_hull_meV_per_atom": 8, "cohesive_energy_eV_per_atom": 6.41, "band_gap_eV": 0.0, "states_at_fermi_level_per_eV_per_atom": 0.27, "unenhanced_sommerfeld_coefficient_mJ_per_K2_per_mol_of_atoms": 0.64, "density_g_per_cm3": 3.81, "volume_Å3_per_atom": 12.43, "magnetic_order": "none", "dimensions_of_bonding": 3, "is_polar": false, "nearest_neighbours_Å": {"C–C": 1.57, "Sc–C": 2.28}, "neighbours": {"Sc1": "6 C (2 at 2.30, 2 at 2.46 and 2 at 2.54 Å) and 11 Sc at 3.08 to 3.67 Å", "Sc2": "6 C (2 at 2.28, 2 at 2.29 and 2 at 2.37 Å) and 11 Sc (8 at 3.03 to 3.24 and 3 at 3.67 Å)", "C": "1 C at 1.57 Å and 6 Sc at 2.28 to 2.54 Å"}, "lowest_mixture_of_other_formulas": [{"formula": "Sc15C19", "space_group": "P4/mnc", "share_of_atoms": 0.548, "formation_energy_eV_per_atom": -0.563, "structure_is_from": "the Materials Project"}, {"formula": "Sc4C3", "space_group": "I-43d", "share_of_atoms": 0.452, "formation_energy_eV_per_atom": -0.641, "structure_is_from": "the Materials Project"}], "energy_above_that_mixture_meV_per_atom": 8}, "measured": ["Measured on ScC (Fm-3m): Sommerfeld coefficient 3 mJ/(K²·mol of atoms) (low-temperature specific heat).", "Measured on ScC (Fm-3m): band gap 0 eV (a metal, no gap).", "Measured on ScC (hexagonal): density 3.577 g/cm³ (X-ray).", "Measured on ScC (Fm-3m): density 3.59 g/cm³."], "notes_on_the_results": {"notes": ["Through its 6 C, each Sc shares edges with 12 Sc, and corners with 6 Sc (Sc–C–Sc 158 to 162°).", "Learned potentials relaxed some other structures of this formula and put them higher, and DFT didn't calculate them. The nearest is in space group Fm-3m, and is estimated to lie about 345 meV per atom higher.", "The relaxed crystal is itself among the listed phases, one from Alexandria.", "No lower state came from starting with parallel spins.", "It has no gap, as the valence and conduction bands overlap, by at least 0.58 eV."]}, "run_times": {"relaxation_and_ground_state": ["The learned potential PET-MAD, first guess at the structure, which DFT may not use (16 atoms): 10 s on 4 vCPUs (Intel Xeon).", "r²SCAN single point, 2 runs (16 atoms): 11 s (180 k-points, light settings) and 14 s (48 k-points, spin-polarised) on 4 vCPUs (AMD EPYC).", "r²SCAN single point, 3 runs (16 atoms): from 6 s to 9 s (both of those: 180 k-points, spin-polarised, light settings) on 16 vCPUs (AMD EPYC), summing to 22 s.", "r²SCAN relaxation (16 atoms, 200 k-points, 6 steps): 11 s on 16 vCPUs (AMD EPYC).", "r²SCAN single point with band energies, 2 runs (16 atoms, 240 k-points): 11 s (bands at 210 k-points) and 20 s (bands at 643 k-points) on 16 vCPUs (AMD EPYC).", "r²SCAN single point with band energies, 2 runs (16 atoms, 240 k-points): 14 s (bands at 11 k-points) and 15 s (bands at 7 k-points) on 4 vCPUs (AMD EPYC).", "Together these used 21 vCPU-minutes."]}}